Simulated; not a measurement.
{"formula": "Cs2Hg3S4", "space_group": "Ibam", "property": "Seebeck coefficient against doping and temperature", "of": {"carriers": "electrons"}, "method": {"name": "Boltzmann equation at a constant relaxation time, on r²SCAN's bands with spin–orbit coupling and without rVV10", "program": "The DFT code and BoltzTraP2 26.3.1", "known_error": "In our only tests with gaps over 1 eV in r²SCAN, on three oxides and TiCoSb, whose gaps reach 2.2 eV, it fell short of all 14 measured coefficients, typically by a third. Our checks add no k-points between the lines that a note describes, so a value can occasionally be off by several times what they show, above all where many bands cross near an edge, as in a supercell."}, "notes": ["Each mass is that of one parabolic band with as many electrons and the same conductivity or Seebeck coefficient.", "The values without an axis are for grains of all orientations side by side.", "While one sign of carrier conducts, the coefficient depends on how the relaxation time changes with energy, and not on its length. The second set of values has scattering in proportion to the density of states, which in doped crystals missed measurements by more, nearly always falling short, and sometimes had the wrong sign.", "The highest power factor is sought among the dopings of 10¹⁷ to 10²¹ per cm³ that give the coefficient the carriers' own sign, and leave the Fermi level within 0.5 eV of the gap.", "Doping only moves the Fermi level in the static crystal's bands, which is crude at 10²¹ per cm³. Phonon drag and polarons are left out, and whether the crystal can be so doped or so heated isn't calculated.", "The remaining notes are on the crystal's structure and ground state.", "The gap in r²SCAN+rVV10 is typically 20 to 30% too narrow, by our tests."], "caution": "Some of these results are doubtful; see the notes after them.", "values": {"net_doping_per_cm3": [1e+18, 1e+19, 1e+20, 1e+21], "seebeck_coefficient_microvolt_per_K": {"300 K": [-351, -167, -48, null], "600 K": [-443, -250, -93, null], "900 K": [-499, -303, -130, null]}, "seebeck_coefficient_with_scattering_by_density_of_states_microvolt_per_K": {"300 K": [-304, -125, -21, null], "600 K": [-389, -198, -47, null], "900 K": [-439, -244, -73, null]}, "seebeck_coefficient_by_axis_microvolt_per_K": {"a": {"300 K": [-352, -167, -49, null], "600 K": [-444, -250, -93, null], "900 K": [-499, -304, -130, null]}, "b": {"300 K": [-350, -166, -47, null], "600 K": [-440, -247, -88, null], "900 K": [-494, -298, -123, null]}, "c": {"300 K": [-352, -168, -49, null], "600 K": [-444, -251, -95, null], "900 K": [-502, -307, -136, null]}}, "conductivity_over_relaxation_time_1e18_per_ohm_m_s": {"300 K": [0.083, 0.81, 6.8, null], "600 K": [0.076, 0.75, 6.5, null], "900 K": [0.069, 0.68, 6.0, null]}, "conductivity_over_relaxation_time_by_axis_1e18_per_ohm_m_s": {"a": {"300 K": [0.084, 0.82, 7.0, null], "600 K": [0.078, 0.76, 6.7, null], "900 K": [0.071, 0.7, 6.1, null]}, "b": {"300 K": [0.065, 0.64, 5.3, null], "600 K": [0.06, 0.59, 5.0, null], "900 K": [0.053, 0.53, 4.5, null]}, "c": {"300 K": [0.099, 0.97, 8.3, null], "600 K": [0.092, 0.9, 8.0, null], "900 K": [0.084, 0.83, 7.4, null]}}, "fermi_level_above_the_conduction_band_bottom_eV": {"300 K": [-0.04, 0.04, 0.21, null], "600 K": [-0.14, -0.01, 0.2, null], "900 K": [-0.26, -0.07, 0.17, null]}, "conductivity_mass_in_electron_masses": {"300 K": [0.34, 0.35, 0.41, null], "600 K": [0.37, 0.38, 0.43, null], "900 K": [0.41, 0.41, 0.47, null]}, "seebeck_mass_in_electron_masses": {"300 K": [0.33, 0.33, 0.35, null], "600 K": [0.34, 0.34, 0.35, null], "900 K": [0.35, 0.35, 0.36, null]}, "highest_power_factor_over_relaxation_time_1e10_W_per_m_K2_s": {"300 K": 2.3, "600 K": 6.1, "900 K": 10}, "doping_at_that_power_factor_per_cm3": {"300 K": 2e+19, "600 K": 4e+19, "900 K": 8e+19}, "seebeck_coefficient_at_that_power_factor_microvolt_per_K": {"300 K": -138, "600 K": -139, "900 K": -148}, "gap_of_these_bands_eV": 2.29}, "structure": {"cell": {"a": 6.252, "b": 11.627, "c": 14.379}, "sites": [["Cs", "8j", 0.2407, 0.3799, 0], ["Hg", "4a", 0, 0, 0.25], ["Hg", "8g", 0, 0.3431, 0.25], ["S", "16k", 0.2215, 0.1326, 0.1414]], "relaxed_in": "r²SCAN+rVV10", "starting_structure": "a measured one from the Crystallography Open Database"}, "ground_state": {"method": "r²SCAN+rVV10", "program": "dft", "energy_above_hull_meV_per_atom": 0, "magnetic_order": "none"}, "notes_on_the_results": {"notes": ["The bands have a gap of 2.29 eV, against a gap of 2.30 eV without spin–orbit coupling.", "Within 0.3 eV of their bottom, the conduction bands have minima at Γ (one valley).", "The sums count the calculated bands' states within 1.2 eV of the band edges, with BoltzTraP2's limit on the Fermi function's argument (fd._FD_XMAX) set to 60. For the second set, our script finds the mean squared velocity at each energy in bins of 0.005 meV, on up to eight randomly shifted k-meshes.", "BoltzTraP2 interpolated the bands from 661 k-points that symmetry leaves distinct, and misses further points near the edges by about 1 meV. The crystal's lattice planes lie up to 9.0 Å apart, so each k-point near a band edge was put on a line of 16 across the zone, at right angles to those planes. As a check, the sums were repeated with lines of half as many, with other random shifts. That changes the given tables of Seebeck coefficients and conductivities by 1% or less, with a coefficient's size taken as at least 86 μV/K and at most 500.", "A null Seebeck coefficient at one doping is where the Fermi level would lie over 0.5 eV beyond the gap, which wasn't calculated."]}, "run_times": {"this_property": ["r²SCAN single point, 2 runs (18 atoms): 14 s (24 k-points) and 23 s (80 k-points) on 4 vCPUs (AMD EPYC).", "r²SCAN single point with band energies, 2 runs (18 atoms, 24 k-points): 8 s (bands at 59 k-points) and 9 s (bands at 19 k-points) on 16 vCPUs (AMD EPYC).", "r²SCAN+SOC single point with band energies, 3 runs (18 atoms, 24 k-points): from 29 s (bands at 20 k-points) to 1.9 min (bands at 91 k-points) on 16 vCPUs (Intel Xeon), summing to 3.4 min.", "r²SCAN+SOC single point with band energies, 3 runs (18 atoms, 24 k-points): from 2.2 min (bands at 180 k-points) to 9.2 min (bands at 181 k-points) on 16 vCPUs (Intel Xeon), summing to 17 min.", "BoltzTraP2, band interpolation and Boltzmann transport, 2 runs (18 atoms, 18 bands): 14 s (311 irreducible k-points) and 16 s (661 irreducible k-points) on 4 vCPUs (AMD EPYC).", "BoltzTraP2, band interpolation and search for valleys (18 atoms, 18 bands, 126 irreducible k-points): 3 s on 4 vCPUs (AMD EPYC).", "Together these used 5.6 vCPU-hours."]}}